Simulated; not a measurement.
{"formula": "LiGaSe2", "space_group": "Pna2_1", "property": "the gap, split-off energies, and Rashba and valley splittings of an insulator", "method": {"name": "a study of the band edges with spin–orbit coupling, starting from the crystal as relaxed in r²SCAN", "program": "dft", "settings": {"functional": "r2SCAN"}, "run_in": "r²SCAN with spin–orbit coupling", "as_run": ["The DFT code calculated the crystal again in r²SCAN with spin–orbit coupling, self-consistently and with no atom moved."], "in_general": "The DFT code finds the band edges self-consistently with spin–orbit coupling, on the ground state's structure. A Rashba or other linear coefficient is half the slope at which the spins' branches part, from where time reversal joins them. In r²SCAN, split-off energies lie typically 5% under the measurements in Carrier and Wei (arXiv:cond-mat/0403409). One giant Rashba splitting matches Sakano's photoemission (arXiv:1205.3005). The gaps are too narrow. The DFT code gives the levels and spins. Our own scripts take their differences and slopes, and take the crystal field out of a split-off energy by Hopfield's model."}, "notes": ["The DFT code calculated the crystal again in r²SCAN with spin–orbit coupling, self-consistently and with no atom moved."], "structure": {"cell": {"a": 6.878, "b": 8.278, "c": 6.591}, "sites": [["Li", "4a", 0.0875, 0.1218, 0], ["Ga", "4a", 0.0729, 0.626, 0.0032], ["Se", "4a", 0.0662, 0.6184, 0.3704], ["Se", "4a", 0.0937, 0.1346, 0.3871]], "relaxed_in": "r²SCAN", "starting_structure": "a measured one from the Crystallography Open Database"}, "values": {"band_gap_with_spin–orbit_coupling_in_r²SCAN_in_eV": 2.63, "split-off_energy_of_the_valence_edge_in_r²SCAN_in_eV": null, "spin_splitting_at_the_valence_edge_in_r²SCAN_in_meV": 0, "linear_coefficient_of_the_valence_edge's_spin_splitting_in_r²SCAN_in_eV_Å": 0.12, "share_of_Rashba's_pattern_in_the_valence_edge's_spins_in_r²SCAN_in_%": 45, "share_of_the_valence_edge's_spins_on_one_axis_in_r²SCAN_in_%": 100, "overall_share_of_the_valence_edge's_spins_on_one_axis_in_r²SCAN_in_%": 99, "split-off_energy_of_the_conduction_edge_in_r²SCAN_in_eV": null, "spin_splitting_at_the_conduction_edge_in_r²SCAN_in_meV": 0, "linear_coefficient_of_the_conduction_edge's_spin_splitting_in_r²SCAN_in_eV_Å": 0.01, "share_of_Rashba's_pattern_in_the_conduction_edge's_spins_in_r²SCAN_in_%": 0, "share_of_the_conduction_edge's_spins_on_one_axis_in_r²SCAN_in_%": null, "overall_share_of_the_conduction_edge's_spins_on_one_axis_in_r²SCAN_in_%": null, "valley_splitting_of_the_valence_edge_in_r²SCAN_in_meV": 0}, "notes_on_the_results": {"notes": ["Band gap with the coupling: 2.63 eV, direct, at Γ, against 2.73 eV without it.", "Without the coupling, the valence edge at Γ has three levels within 206 meV. With it, the second pair of levels there lies 118 meV lower than the first, and the third 481 meV lower. The closest fit to one threefold level has a split-off energy of 396 meV. That doesn't count as a value, since without the coupling another level lies 427 meV lower, and the coupling here may be strong enough to mingle the two.", "Without the coupling, the conduction edge isn't a threefold level that lies clear of the other bands, so it gets no split-off energy.", "Spins at the valence edge: the band's two branches lie within 1 meV of each other. Near Γ they part by 2αk, with a linear coefficient α of 0.12 eV Å along [1 0 0] and next to nothing across it. The spins keep mostly to one axis, along [0 1 0]. Their component along it makes up 100% of their squared length, with each direction of k weighted by its splitting squared. Rashba's pattern makes up 45% of the spins' squared length, with the same weights.", "Spins at the conduction edge: the band's two branches lie within 1 meV of each other. Near Γ they have no splitting that is linear in k, or one with a coefficient under 0.05 eV Å. The fit gives about 0.010, which is too small for this tool to resolve."]}, "run_times": {"this_calculation": ["r²SCAN+SOC single point with band energies (16 atoms, 36 k-points, with a search for the band edges over many further k-points): 1.8 min on 16 vCPUs (AMD EPYC)."]}}